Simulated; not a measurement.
{"formula": "Lu2O2(CO3)", "space_group": "Cmcm", "property": "spin–orbit splittings at the band edges", "method": {"name": "r²SCAN with spin–orbit coupling", "program": "dft", "known_error": "In our tests on 11 semiconductors with no atom heavier than tellurium, r²SCAN's split-off energies were typically 5% under the measured ones (in Carrier and Wei, arXiv:cond-mat/0403409), while its gaps are usually too narrow, and its spin splittings have had only one test against measurement (Sakano et al., arXiv:1205.3005)."}, "notes": ["The bands, and so the gap, were made self-consistent with spin–orbit coupling, with no atom moved.", "The crystal has an inversion, which with time reversal keeps every level twofold, so no band's spins are split.", "r²SCAN puts lutetium's filled 4f level too high, so it may form the valence top here or mix into it, where a real crystal's doesn't.", "Coordinates of k are in the reciprocal axes of the conventional cell.", "The remaining notes are on the crystal's structure and ground state.", "The gap in r²SCAN is typically 20 to 30% too narrow, by our tests."], "values": {"r²SCAN_gap_without_the_coupling_eV": 4.99, "r²SCAN_gap_with_the_coupling_eV": 4.94, "valence_top_at": "near k = (0.26, 1, 0)", "conduction_bottom_at": "near k = (0.31, 0.99, 0)", "valence_spin_splitting_meV": 0, "valence_spin_splitting_coefficient_α_eV_Å": 0, "conduction_spin_splitting_meV": 0, "conduction_spin_splitting_coefficient_α_eV_Å": 0}, "structure": {"cell": {"a": 3.675, "b": 6.77, "c": 14.778}, "sites": [["Lu", "8f", 0, 0.1645, 0.0925], ["C", "4c", 0, 0.4317, 0.25], ["O", "4c", 0, 0.2451, 0.25], ["O", "8f", 0, 0.1619, 0.5578], ["O", "8f", 0, 0.4793, 0.673]], "relaxed_in": "r²SCAN", "starting_structure": "a guess, made by putting other elements into another crystal's structure, and relaxing or resizing it with learned potentials"}, "ground_state": {"method": "r²SCAN", "program": "dft", "energy_above_hull_meV_per_atom": 0, "magnetic_order": "none"}, "notes_on_the_results": {"notes": ["Without the coupling, neither edge is a threefold level that lies clear of the other bands, so no split-off energy is given."]}, "run_times": {"this_property": ["r²SCAN+SOC single point with band energies (16 atoms, 48 k-points, with a search for the band edges over many further k-points): 20 s on 16 vCPUs (Intel Xeon)."]}}